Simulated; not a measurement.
{"formula": "Ti2CrNiRh2Al2", "space_group": "P-4m2", "property": "electric field gradients and quadrupole couplings", "method": {"name": "r²SCAN", "program": "our DFT code", "known_error": "In our tests on 74 crystals, none a known magnet or with a U, 83 quadrupole couplings lay typically 10% from the measured ones, but small ones can be far off, and in four salts with nearly degenerate d orbitals Fe's Mössbauer splittings were mostly 1.6 to 3 times too large."}, "notes": ["The gradients are for atoms at rest. Vzz is the tensor's principal value of largest size. A coupling is the size of eQVzz/h, for the isotope's tabulated quadrupole moment Q (Stone, IAEA, INDC(NDS)-0833, 2021). A site's number counts its element's sites in the structure's order.", "The gradient at Ni is less sure than the known error says. In our repeats of gradients over 0.3 × 10²¹ V/m² that passed our other checks, our DFT code's and VASP's sizes differed by over a quarter at 17 of 48 sites of Ni and 12 of 44 of Ir, against 4% of all others.", "The gradients are those of the magnetic state, whose order, uneven filling of the orbitals or slight distortion can give a site a gradient or an asymmetry that the structure's symmetry forbids. Where it makes a site's atoms differ, the largest is given. An NQR line leaves out the hyperfine field of that order, which would split it.", "The remaining notes are on the crystal's structure and ground state.", "r²SCAN puts the magnetic metals Cr, Fe and Co too low in energy beside many of their compounds, so one that has been made can seem unstable, most of all where that element is among its competing phases.", "r²SCAN can give a metal moments that are too large, or that the real one lacks, and can choose the wrong order."], "structure": {"cell": {"a": 4.252, "c": 6.041}, "sites": [["Ti", "2g", 0, 0.5, 0.251], ["Cr", "1a", 0, 0, 0], ["Ni", "1c", 0.5, 0.5, 0.5], ["Rh", "1b", 0.5, 0.5, 0], ["Rh", "1d", 0, 0, 0.5], ["Al", "2g", 0, 0.5, 0.7425]], "relaxed_in": "r²SCAN", "starting_structure": "a calculated one from the Open Quantum Materials Database"}, "values": {"sites": {"Ti": {"Vzz_1e21_V_per_m2": -0.22, "asymmetry": 0.27, "isotope": "49Ti", "quadrupole_coupling_size_MHz": 1.34, "highest_NQR_line_MHz": 0.284}, "Cr": {"Vzz_1e21_V_per_m2": 0.38, "asymmetry": 0.0, "isotope": "53Cr", "quadrupole_coupling_size_MHz": 1.36, "highest_NQR_line_MHz": 0.681}, "Ni": {"Vzz_1e21_V_per_m2": -0.81, "asymmetry": 0.0, "isotope": "61Ni", "quadrupole_coupling_size_MHz": 3.16, "highest_NQR_line_MHz": 1.58}, "Rh1": {"Vzz_1e21_V_per_m2": 2.78, "asymmetry": 0.0}, "Rh2": {"Vzz_1e21_V_per_m2": -1.76, "asymmetry": 0.0}, "Al": {"Vzz_1e21_V_per_m2": -0.54, "asymmetry": 0.77, "Vzz_axis": "at right angles to c", "isotope": "27Al", "quadrupole_coupling_size_MHz": 1.91, "highest_NQR_line_MHz": 0.524}}}, "ground_state": {"method": "r²SCAN", "program": "our DFT code", "energy_above_hull_meV_per_atom": 26, "magnetic_order": "ferrimagnetic"}, "notes_on_the_results": {"notes": ["By Löwdin's projections, Al's p orbital along the axis of Vzz holds 0.90 electrons, and the two across it 0.88 each on average. These counts move charge from anions to cations, so they compare only between sites with like neighbours, and to about 0.03 electron. In our tests an imbalance of under 0.2 electron followed the gradient poorly.", "At Ti, Cr, Ni, Rh1 and Rh2, a coarser mesh of k-points may change the gradient by up to a quarter, or by 0.04 × 10²¹ V/m² where it is small."]}, "run_times": {"this_property": ["Our DFT code, r²SCAN single point with electric field gradients, 2 runs (8 atoms, spin-polarised): 49 s (1,694 k-points) and 94 s (3,528 k-points) on 16 vCPUs (AMD EPYC).", "Our DFT code, r²SCAN single point (8 atoms, 768 k-points, spin-polarised): 2.1 min on 4 vCPUs (AMD EPYC).", "Together these used 46 vCPU-minutes."]}}